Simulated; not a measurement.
{"formula": "GaAl3N4", "space_group": "Cm", "property": "point defect", "of": {"defect": "Si on Al's site", "site": ["Al", "2a", 0.4992, 0, 0.4999]}, "method": {"name": "HSE06 supercell at one k-point, with the atoms held where r²SCAN left them after a search in PBEsol, and corrected for its size", "program": "VASP 6.6.1, with our DFT code for the band gap and the permittivities, and pydefect 0.10.1 for the correction", "known_error": "Twenty donors' levels were 0.13 eV from measured ones on average, but the eight deeper than 0.1 eV were 0.3 off and the worst 1.2."}, "notes": ["A DX centre isn't ruled out, since the search has missed that deep state of charge −1 in other such donors. Only the nearest neighbours are listed, so longer bonds may be left out.", "The remaining notes are on the crystal's structure and ground state.", "The gap in r²SCAN is typically 20 to 30% too narrow, by our tests."], "caution": "Some of these results are doubtful; see the notes after them.", "structure": {"cell": {"a": 11.437, "b": 3.125, "c": 5.41, "beta": 118.23}, "sites": [["Ga", "2a", 0, 0, 0], ["Al", "2a", 0.2479, 0, 0.5825], ["Al", "2a", 0.4992, 0, 0.4999], ["Al", "2a", 0.7503, 0, 0.0836], ["N", "2a", 0.1937, 0, 0.1936], ["N", "2a", 0.4357, 0, 0.7633], ["N", "2a", 0.6886, 0, 0.6899], ["N", "2a", 0.9389, 0, 0.2791]], "relaxed_in": "r²SCAN", "starting_structure": "an ordered model of a disordered alloy, made by putting other elements into a structure from the Materials Project or the Crystallography Open Database and relaxing it with the learned potential PET-OMat"}, "values": {"host_band_gap_eV": 4.89, "stable_charges": [1, 0], "transition_levels": [{"charges": "+1/0", "above_valence_band_eV": 4.84, "below_conduction_band_eV": 0.05, "kind": "shallow donor"}]}, "ground_state": {"method": "r²SCAN", "program": "our DFT code", "energy_above_hull_meV_per_atom": 5, "magnetic_order": "none"}, "notes_on_the_results": {"notes": ["Charges from +1 to −1 were calculated, in a supercell of 64 atoms whose images lie 9.7 Å apart. There, at one mean-value k-point, away from Γ, VASP relaxed eleven defect structures with PBEsol, and then, with r²SCAN, the best at each charge that the defect held. A relaxation stops, often at its first step in the second functional, once it is predicted to gain under 4 meV more in the first or 8 meV in the second, and that gain is counted. One that runs out of steps may have up to 50 meV left. The size correction (after Kumagai and Oba) uses a static permittivity of 8.1 to 9.4 by axis. Of three sites it is on the one that is lowest at a charge of +1, by 0.08 and 0.09 eV in PBEsol. Its other charges were started only there, and on another site its levels may differ.", "VASP then ran HSE06 on two of the defect's structures and on the perfect cell, with the atoms held. Those are the states that were stable in r²SCAN or might become so, and the hybrid hasn't tested any other charge. The valence-band top is the perfect cell's highest level, moved by r²SCAN's step from its k-point to the true top, and the gap of 4.9 eV is HSE06's by our DFT code.", "As the Fermi level rises through the gap, the defect's charge goes from +1 to 0. (+1/0) is shallow: no deeper state of its electron was found, and a hydrogen-like model with a calculated band mass of 0.29 free-electron masses binds it by roughly 0.054 eV. No negative state was found to be stable in the gap.", "Counting from the valence-band top, the study from r²SCAN's energies, in the same gap, has (+1/0) shallow, about 0.054 eV from the conduction-band bottom by a hydrogen-like model.", "At a charge of +1, it has 4 N at 1.78 Å, where Al had 4 N at 1.88 to 1.91 Å.", "In HSE06 some of the charge is in a band at a charge of 0, so that state is left out.", "These further numbers aren't settled. A state at a charge of 0 isn't counted, since some of the charge is in a band. If it is counted, then by HSE06's own states, at +1 and 0, (+1/0) lies 0.39 eV inside the conduction band. The energy of so spread an electron depends on the cell. At its one k-point, the perfect crystal's lowest empty level lies 0.92 eV above the conduction-band bottom, and the electron gains up to 0.19 eV by exchange with itself.", "A shallow level's depth isn't the hybrid's own, since the model takes its mass and permittivity from the study in r²SCAN. HSE06 often makes so wide a gap too narrow, by a few tenths of an eV or, in the widest, by over 2 eV, so levels may lie further from one edge or both than is given, and one just inside the true gap may be missed.", "Another form of this crystal is 3 meV per atom lower, so this one may be unstable to a distortion that this supercell can't hold."]}, "run_times": {"this_property": ["Our DFT code, r²SCAN single point (8 atoms, 120 k-points): 4 s on 4 vCPUs (Intel Xeon 6975P-C).", "Our DFT code, HSE06 single point (8 atoms, 72 k-points): 10 s on 16 vCPUs (AMD EPYC).", "Our DFT code, r²SCAN single point with band energies (8 atoms, 243 k-points, bands at 4 k-points): 7 s on 4 vCPUs (AMD EPYC 9R45).", "Our DFT code, r²SCAN DFPT Γ-point phonons, permittivity and Born charges with their ground state (8 atoms, 120 k-points, further k-points of its own for the field's response): 43 s on 4 vCPUs (Intel Xeon Platinum 8488C).", "pydefect, finite-size charge corrections, 14 runs: 2 to 3 s each on 4 vCPUs, summing to 30 s.", "Its runs, timed or not, include those on the perfect crystal, and the semilocal search for the defect's structures."]}}